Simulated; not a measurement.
{"formula": "Mg3FeO6", "space_group": "R-3", "property": "plasma frequency and Fermi velocity", "method": {"name": "r²SCAN+U (U = 2.5 eV on Fe)", "program": "The DFT code and BoltzTraP2 26.3.1", "known_error": "In our tests on 28 metals, its plasma frequencies missed the measured ones by 13% in the median and were mostly too high, most of all in the magnets Fe and FeSn, at 1.7 and 2.6 times the measured."}, "notes": ["BoltzTraP2 interpolated the bands from 1378 irreducible k-points. The sums over the Fermi surface are at 300 K, without spin–orbit coupling. The plasma frequency is Drude's, unscreened. All electrons are taken to have one mean free path λ, which isn't calculated. Correlations that make electrons heavier are left out.", "These figures depend on the U, and this method can leave a real Mott insulator metallic.", "These are the figures of the magnetic order that is given, and can change much with that order.", "The remaining notes are on the crystal's structure and ground state.", "r²SCAN+U can choose the wrong magnetic order, or give one to a crystal that really has none."], "caution": "The crystal's structure or ground state is in some doubt; see the notes after the results.", "structure": {"cell": {"a": 8.449, "c": 9.957}, "sites": [["Mg", "18f", 0.0418, 0.2657, 0.2028], ["Fe", "3a", 0, 0, 0], ["Fe", "3b", 0, 0, 0.5], ["O", "18f", 0.0275, 0.1969, 0.4005], ["O", "18f", 0.0276, 0.1854, 0.8884]], "relaxed_in": "r²SCAN+U (U = 2.5 eV on Fe)", "starting_structure": "a calculated one from the Open Quantum Materials Database"}, "values": {"plasma_frequency_eV": 0.95, "rms_fermi_velocity_1e5_m_per_s": 0.79, "resistivity_times_mean_free_path_1e-16_ohm_m2": 46.4, "lowest_plasma_frequency_eV": 0.95, "highest_plasma_frequency_eV": 0.96, "resistivity_times_mean_free_path_along_best_axis_1e-16_ohm_m2": 43.9, "resistivity_times_mean_free_path_along_worst_axis_1e-16_ohm_m2": 47.8, "spin_polarisation_of_current_percent": -100}, "ground_state": {"method": "r²SCAN+U", "program": "dft", "energy_above_hull_meV_per_atom": 186, "magnetic_order": "ferromagnetic"}, "notes_on_the_results": {"notes": ["The plasma frequency is 0.95 eV in the ab plane and 0.96 along c, with a root mean square of 0.95.", "The resistivity times λ is 47.8 × 10⁻¹⁶ Ω m² in the ab plane and 43.9 along c, with a harmonic mean of 46.4.", "The mean plasma frequency is 0.00 eV for the majority spin and 0.95 eV for the minority spin, which add in squares. In these sums the two spins have 0.00 and 0.57 states per eV and atom. With one relaxation time, the current's spin polarisation is 100%, in favour of the minority spin.", "The remaining notes are on the crystal's structure and ground state.", "The gap depends on the magnetic order: on the k-points of the final runs in r²SCAN+U, an order with opposed spins at +5.6 meV per Fe has a gap of about 0.3 eV, where the given order has none.", "The Fe ions lie on a symmetry axis and, by a rough count from the net moment, may have their d level partly filled. Uniform strains that split it led to no clearly lower state, but no run started from a Jahn–Teller distortion that alternates from ion to ion. So r²SCAN+U could have missed a gap that needs such a distortion, or an order of the orbitals or charges.", "The crystal comes out as a metal with its U, which suits insulators: a U favours moments, and an order of charges or orbitals that would open a gap can be missed."]}, "run_times": {"this_property": ["r²SCAN+U single point with band energies, 9 runs (20 atoms, 432 k-points, spin-polarised): from 32 s (bands at 78 k-points) to 63 s (bands at 320 k-points) on 16 vCPUs (AMD EPYC), summing to 6.8 min.", "BoltzTraP2, band interpolation and Boltzmann transport, 4 runs (20 atoms): from 4 s (14 bands, 78 irreducible k-points) to 15 s (15 bands, 1,378 irreducible k-points) on 4 vCPUs (AMD EPYC), summing to 31 s.", "Together these used 1.9 vCPU-hours."]}}